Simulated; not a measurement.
{"formula": "BaGe", "space_group": "Cmcm", "property": "electric field gradients and quadrupole couplings", "method": {"name": "r²SCAN", "program": "dft", "known_error": "In our tests on 74 crystals, 83 quadrupole couplings of various elements lay typically 10% from the measured ones, and within 25% four times in five, though small ones can be far off."}, "notes": ["The gradients are for atoms at rest. Vzz is the tensor's principal value of largest size. A coupling is the size of eQVzz/h, for the isotope's tabulated quadrupole moment Q (Stone, IAEA, INDC(NDS)-0833, 2021)."], "caution": "Some of these results are doubtful; see the notes after them.", "values": {"sites": {"Ba": {"Vzz_1e21_V_per_m2": 3.11, "asymmetry": 0.1, "Vzz_axis": "along b (towards a neighbouring Ge)", "isotope": "137Ba", "quadrupole_coupling_size_MHz": 17.7, "highest_NQR_line_MHz": 8.87}, "Ge": {"Vzz_1e21_V_per_m2": -12.1, "asymmetry": 0.77, "isotope": "73Ge", "quadrupole_coupling_size_MHz": 57.2, "highest_NQR_line_MHz": 9.06}}}, "structure": {"cell": {"a": 5.08, "b": 12.063, "c": 4.322}, "sites": [["Ba", "4c", 0, 0.1365, 0.25], ["Ge", "4c", 0, 0.4361, 0.25]], "relaxed_in": "r²SCAN", "starting_structure": "a measured one from the Crystallography Open Database"}, "ground_state": {"method": "r²SCAN", "program": "dft", "energy_above_hull_meV_per_atom": 0, "magnetic_order": "none"}, "notes_on_the_results": {"notes": ["At Ge, a coarser mesh of k-points may change the gradient by up to a quarter, or by 0.04 × 10²¹ V/m² where it is small."]}, "run_times": {"this_property": ["r²SCAN single point with electric field gradients, 2 runs (4 atoms): 12 s (7,488 k-points) and 15 s (2,940 k-points) on 16 vCPUs (AMD EPYC)."]}}